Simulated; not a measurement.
{"formula": "MgHSe", "space_group": "C2/m", "property": "spin–orbit splittings at the band edges", "method": {"name": "r²SCAN with spin–orbit coupling", "program": "dft", "known_error": "In our tests on 11 semiconductors with no atom heavier than tellurium, r²SCAN's split-off energies were typically 5% under the measured ones (in Carrier and Wei, arXiv:cond-mat/0403409), while its gaps are usually too narrow, and its spin splittings have had only one test against measurement (Sakano et al., arXiv:1205.3005)."}, "notes": ["The bands, and so the gap, were made self-consistent with spin–orbit coupling, with no atom moved.", "The crystal has an inversion, which with time reversal keeps every level twofold, so no band's spins are split.", "Coordinates of k are in the reciprocal axes of the conventional cell.", "The remaining notes are on the crystal's structure and ground state.", "The gap in r²SCAN+rVV10 is typically 20 to 30% too narrow, by our tests."], "values": {"r²SCAN_gap_without_the_coupling_eV": 3.81, "r²SCAN_gap_with_the_coupling_eV": 3.78, "valence_top_at": "near k = (0.22, 0, 0.36)", "conduction_bottom_at": "zone-boundary point k = (0, 0, 0.5)", "valence_spin_splitting_meV": 0, "valence_spin_splitting_coefficient_α_eV_Å": 0, "conduction_spin_splitting_meV": 0, "conduction_spin_splitting_coefficient_α_eV_Å": 0}, "structure": {"cell": {"a": 7.492, "b": 4.355, "c": 8.487, "beta": 108.7}, "sites": [["Mg", "4i", 0.1179, 0, 0.3639], ["H", "4g", 0, 0.0859, 0], ["Se", "4i", 0.2389, 0, 0.6977]], "relaxed_in": "r²SCAN+rVV10", "starting_structure": "a calculated one from the Alexandria database"}, "ground_state": {"method": "r²SCAN+rVV10", "program": "dft", "energy_above_hull_meV_per_atom": 93, "magnetic_order": "none"}, "notes_on_the_results": {"notes": ["Without the coupling, neither edge is a threefold level that lies clear of the other bands, so no split-off energy is given."]}, "run_times": {"this_property": ["r²SCAN single point, 2 runs (6 atoms): 7 s (72 k-points) and 14 s (288 k-points) on 4 vCPUs (Intel Xeon).", "r²SCAN single point with band energies, 4 runs (6 atoms, 72 k-points): from 4 s (bands at 16 k-points) to 10 s (bands at 133 k-points) on 4 vCPUs (Intel Xeon), summing to 26 s.", "r²SCAN+SOC single point with band energies (6 atoms, 72 k-points, with a search for the band edges over many further k-points): 9 s on 16 vCPUs (Intel Xeon).", "Together these used 5.5 vCPU-minutes."]}}